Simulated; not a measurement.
{"formula": "KCd4V3O12", "space_group": "Cc", "property": "Bader charges", "method": {"name": "r²SCAN, with Bader's analysis of the density", "program": "our DFT code", "known_error": "In our tests on over 100 crystals, our DFT code's and VASP's mean charges of an element differed by 0.01 e in the median, and by about 0.3 e at most, in perchlorates, where our DFT code's match a calculation with all the electrons."}, "notes": ["Sites are numbered by element in the order of the structure's list, and are given only where an element's atoms differ by 0.05 e or more.", "A Bader charge is not an oxidation state: in a salt it's usually smaller, and in an alloy it also counts how the atoms share the space.", "Our own script averages the atoms' charges, and gives any maximum of the density on a bond between two like atoms of a non-metal or metalloid to those atoms.", "The remaining notes are on the crystal's structure and ground state.", "In a chromate or an alkali metal's vanadate, the gap in r²SCAN can be too wide, as four were by 15 to 23% in our tests."], "structure": {"cell": {"a": 12.958, "b": 13.515, "c": 7.068, "beta": 115.24}, "sites": [["K", "4a", 0.0006, 0.0335, -0.0001], ["Cd", "4a", 0.0035, 0.2655, 0.5068], ["Cd", "4a", 0.2229, 0.1611, 0.3956], ["Cd", "4a", 0.2795, 0.342, 0.0991], ["Cd", "4a", 0.4809, 0.006, 0.7883], ["V", "4a", 0.0011, 0.2972, 1.0001], ["V", "4a", 0.2378, 0.1085, 0.8866], ["V", "4a", 0.2672, 0.3881, 0.611], ["O", "4a", 0.0463, 0.2252, 0.2184], ["O", "4a", 0.0963, 0.3793, 0.9769], ["O", "4a", 0.1209, 0.3987, 0.5377], ["O", "4a", 0.1632, 0.1665, 0.6511], ["O", "4a", 0.1739, 0.0011, 0.3751], ["O", "4a", 0.2212, 0.1769, 0.0721], ["O", "4a", 0.2888, 0.321, 0.4272], ["O", "4a", 0.3297, 0.4992, 0.6266], ["O", "4a", 0.3411, 0.3285, 0.8475], ["O", "4a", 0.3862, 0.0908, 0.959], ["O", "4a", 0.4054, 0.1177, 0.5201], ["O", "4a", 0.4571, 0.2748, 0.2806]], "relaxed_in": "r²SCAN", "starting_structure": "a calculated one from the Materials Project"}, "values": {"mean_charges_e": {"K": 0.87, "Cd": 1.4, "V": 2.26, "O": -1.1}, "charges_of_unlike_sites_e": {"O1": -1.09, "O2": -1.09, "O3": -1.13, "O4": -1.11, "O5": -1.08, "O6": -1.08, "O7": -1.09, "O8": -1.09, "O9": -1.12, "O10": -1.16, "O11": -1.12, "O12": -1.09}, "mean_basin_volumes_Å3": {"K": 19.0, "Cd": 14.9, "V": 7.5, "O": 14.9}}, "ground_state": {"method": "r²SCAN", "program": "our DFT code", "energy_above_hull_meV_per_atom": 0, "magnetic_order": "none"}, "run_times": {"this_property": ["Our DFT code, r²SCAN single point with Bader charges (40 atoms, 90 k-points): 65 s on 16 vCPUs (AMD EPYC)."]}}